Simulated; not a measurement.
{"formula": "MgFe2CoC", "space_group": "P4/mmm", "property": "Bader charges", "method": {"name": "r²SCAN, with Bader's analysis of the density", "program": "our DFT code", "known_error": "In our tests on over 100 crystals, our DFT code's and VASP's mean charges of an element differed by 0.01 e in the median, and by about 0.3 e at most, in perchlorates, where our DFT code's match a calculation with all the electrons."}, "notes": ["A Bader charge is not an oxidation state: in a salt it's usually smaller, and in an alloy it also counts how the atoms share the space.", "Our own script averages the atoms' charges, and gives any maximum of the density on a bond between two like atoms of a non-metal or metalloid to those atoms.", "Electrons between the atoms, as in an electride, count as an atom's unless the density has a maximum there.", "The remaining notes are on the crystal's structure and ground state.", "r²SCAN puts the magnetic metals Cr, Fe and Co too low in energy beside many of their compounds, so one that has been made can seem unstable, most of all where that element is among its competing phases.", "r²SCAN can give a metal moments that are too large, or that the real one lacks, and can choose the wrong order."], "caution": "The crystal's structure or ground state is in some doubt; see the notes after the results.", "structure": {"cell": {"a": 3.862, "c": 3.886}, "sites": [["Mg", "1a", 0, 0, 0], ["Fe", "2e", 0, 0.5, 0.5], ["Co", "1c", 0.5, 0.5, 0], ["C", "1d", 0.5, 0.5, 0.5]], "relaxed_in": "r²SCAN", "starting_structure": "a calculated one from the Alexandria database"}, "values": {"mean_charges_e": {"Mg": 1.57, "Fe": 0.04, "Co": -0.13, "C": -1.51}, "mean_basin_volumes_Å3": {"Mg": 5.4, "Fe": 14.2, "Co": 14.4, "C": 9.7}}, "ground_state": {"method": "r²SCAN", "program": "our DFT code", "energy_above_hull_meV_per_atom": 221, "magnetic_order": "antiferromagnetic"}, "notes_on_the_results": {"notes": ["The remaining notes are on the crystal's structure and ground state.", "In its magnetic order, a distortion strains the crystal by up to 2.8%, which is averaged out in the structure that is given."]}, "run_times": {"this_property": ["Our DFT code, r²SCAN single point with Bader charges (10 atoms, 10×10×10 k-mesh, spin-polarised): 1.7 min on 16 vCPUs (AMD EPYC)."]}}